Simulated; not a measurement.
{"formula": "SrMg2AuSn", "space_group": "I4mm", "property": "electric field gradients and quadrupole couplings", "method": {"name": "r²SCAN", "program": "dft", "known_error": "These runs use's own PAW data, which differ from the ground state's."}, "notes": ["The gradients are for atoms at rest. Vzz is the tensor's principal value of largest size. A coupling is the size of eQVzz/h, for the isotope's tabulated quadrupole moment Q (Stone, IAEA, INDC(NDS)-0833, 2021).", "Spin–orbit coupling is left out, which can move the gradients at and beside Au and Sn. In our tests it moved some heavy elements' by next to nothing, and Bi's in Bi₂Se₃ by over half."], "caution": "Some of these results are doubtful; see the notes after them.", "structure": {"cell": {"a": 4.602, "c": 12.138}, "sites": [["Sr", "2a", 0, 0, 0], ["Mg", "4b", 0, 0.5, 0.2479], ["Au", "2a", 0, 0, 0.622], ["Sn", "2a", 0, 0, 0.3948]], "relaxed_in": "r²SCAN", "starting_structure": "a calculated one from the Open Quantum Materials Database"}, "values": {"sites": {"Sr": {"Vzz_1e21_V_per_m2": 4.31, "asymmetry": 0.0, "isotope": "87Sr", "quadrupole_coupling_size_MHz": 31.8, "highest_NQR_line_MHz": 5.29}, "Mg": {"Vzz_1e21_V_per_m2": -0.09, "asymmetry": 0.94, "isotope": "25Mg", "quadrupole_coupling_size_MHz": 0.411, "highest_NQR_line_MHz": 0.11}, "Au": {"Vzz_1e21_V_per_m2": -13.6, "asymmetry": 0.0, "Vzz_axis": "along c (towards a neighbouring Sn)", "isotope": "197Au", "quadrupole_coupling_size_MHz": 180, "highest_NQR_line_MHz": 90.1}, "Sn": {"Vzz_1e21_V_per_m2": 12.9, "asymmetry": 0.0}}}, "ground_state": {"method": "r²SCAN", "program": "dft", "energy_above_hull_meV_per_atom": 47, "magnetic_order": "none"}, "notes_on_the_results": {"notes": ["By Löwdin's projections in the DFT code, Au's d orbitals hold 9.77 electrons, and dxy + dx²−y² − (dxz + dyz)/2 − dz² is +0.03, with z along the axis of Vzz. These counts move charge from anions to cations, so they compare only between sites with like neighbours, and to about 0.03 electron. A positive imbalance makes Vzz more positive, but uneven p orbitals, which aren't counted, often outweigh it.", "The gradient at Au is less sure than the known error says. Those of linear gold(I) were 11 to 38% too small, and those of square-planar gold(III) up to 1.9 mm/s off, most of all where the measured one is near zero.", "At Sr, Mg and Sn, a coarser mesh of k-points may change the gradient by up to a quarter, or by 0.04 × 10²¹ V/m² where it is small.", "Where the asymmetry is near 1, Vzz's sign and axis say little."]}, "run_times": {"this_property": ["r²SCAN single point with electric field gradients (5 atoms, 3,087 k-points): 52 s on 4 vCPUs (Intel Xeon).", "r²SCAN single point with electric field gradients on a coarser k-mesh as a check (5 atoms, 1,600 k-points): 40 s on 4 vCPUs (Intel Xeon).", "r²SCAN single point (5 atoms, 800 k-points): 17 s on 4 vCPUs (AMD EPYC).", "Together these used 7.3 vCPU-minutes."]}}